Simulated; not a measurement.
{"formula": "Mg4ZrN4", "space_group": "P-1", "property": "point defect", "of": {"defect": "C on N's site", "site": ["N", "2i", 0.4952, 0.8009, 0.8993]}, "method": {"name": "HSE06 supercell at one k-point, with the atoms held where r²SCAN left them after a search in PBEsol, and corrected for its size", "program": "VASP 6.6.1, with our DFT code for the band gap and the permittivities, and pydefect 0.10.1 for the correction"}, "notes": ["Each charge's spin was chosen at a k-point that splits degenerate levels, and in PBEsol unless another came close there, so a higher one may be the true one. Only the nearest neighbours are listed, so longer bonds may be left out.", "The remaining notes are on the crystal's structure and ground state.", "The gap in r²SCAN is typically 20 to 30% too narrow, by our tests."], "caution": "Some of these results are doubtful; see the notes after them.", "values": {"host_band_gap_eV": 2.41, "stable_charges": [1, 0, -1], "transition_levels": [{"charges": "+1/0", "above_valence_band_eV": 0.57, "below_conduction_band_eV": 1.84}, {"charges": "0/-1", "above_valence_band_eV": 1.17, "below_conduction_band_eV": 1.23}]}, "structure": {"cell": {"a": 5.596, "b": 5.639, "c": 8.385, "alpha": 70.53, "beta": 81.18, "gamma": 67.37}, "sites": [["Mg", "2i", 0.2175, 0.3341, 0.2824], ["Mg", "2i", 0.2402, 0.5535, 0.9287], ["Mg", "2i", 0.2445, 0.9963, 0.0808], ["Mg", "2i", 0.2572, 0.7359, 0.5003], ["Zr", "2i", 0.2306, 0.1092, 0.7172], ["N", "2i", 0.0056, 0.0846, 0.3043], ["N", "2i", 0.0219, 0.3168, 0.8826], ["N", "2i", 0.3465, 0.3388, 0.4947], ["N", "2i", 0.4952, 0.8009, 0.8993]], "relaxed_in": "r²SCAN", "starting_structure": "a calculated one from the Materials Project"}, "ground_state": {"method": "r²SCAN", "program": "our DFT code", "energy_above_hull_meV_per_atom": 115, "magnetic_order": "none"}, "notes_on_the_results": {"notes": ["Charges from +1 to −1 were calculated, in a supercell of 72 atoms whose images lie 10.4 Å apart. There, at one mean-value k-point, away from Γ, VASP relaxed twelve defect structures with PBEsol, and then, with r²SCAN, the best at each charge that the defect held. A relaxation stops, often at its first step in the second functional, once it is predicted to gain under 4 meV more in the first or 8 meV in the second, and that gain is counted. One that runs out of steps may have up to 50 meV left. The size correction (after Kumagai and Oba) uses a static permittivity of 12.3 to 16.7 by axis. Of three sites it is on the one that is lowest at a charge of −1, by 0.28 and 0.30 eV in PBEsol. Its other charges were started only there, and on another site its levels may differ. Of the four sites that N has, only three were calculated.", "VASP then ran HSE06 on four of the defect's structures and on the perfect cell, with the atoms held. Those are the states that were stable in r²SCAN or might become so, and the hybrid hasn't tested any other charge. The valence-band top is the perfect cell's highest level, moved by r²SCAN's step from its k-point to the true top, and the gap of 2.4 eV is HSE06's by our DFT code.", "As the Fermi level rises through the gap, the defect's charge goes from +1 to 0, then −1. (+1/0) lies 0.57 eV above the valence-band top and 1.84 eV below the conduction-band bottom. (0/−1) lies 1.17 eV above the valence-band top and 1.23 eV below the conduction-band bottom.", "Counting from the valence-band top, the study from r²SCAN's energies, in the same gap, has (+1/0) at 0.73 eV; (0/−1) at 1.33 eV.", "At a charge of −1, it has 1 Zr at 2.15 Å and 5 Mg at 2.16 to 2.26 Å, where N had 1 Zr at 2.12 Å and 5 Mg at 2.14 to 2.29 Å. At a charge of 0, with one unpaired electron and 56% of the atoms' spin on one C, it has 1 Zr at 2.19 Å and 5 Mg at 2.21 to 2.31 Å, where N had 1 Zr at 2.12 Å and 5 Mg at 2.14 to 2.29 Å. At a charge of +1, with two unpaired electrons and 54% of the atoms' spin on one C, it has 5 Mg at 2.23 to 2.42 Å and 1 Zr at 2.26 Å, where N had 1 Zr at 2.12 Å and 5 Mg at 2.14 to 2.29 Å.", "HSE06 often makes so wide a gap too narrow, by a few tenths of an eV or, in the widest, by over 2 eV, so levels may lie further from one edge or both than is given, and one just inside the true gap may be missed."], "on_the_method": {"known_error": "Only two deep acceptors' levels were checked, which were 0.06 and 0.13 eV deeper than measured."}}, "run_times": {"this_property": ["Our DFT code, r²SCAN single point (18 atoms, 48 k-points): 8 s on 4 vCPUs (AMD EPYC 9R45).", "Our DFT code, HSE06 single point with band energies (18 atoms, 48 k-points, bands at 2 k-points): 1.9 min on 16 vCPUs (AMD EPYC).", "Our DFT code, r²SCAN single point with band energies (18 atoms, 90 k-points, bands at 4 k-points): 8 s on 16 vCPUs (AMD EPYC).", "Our DFT code, r²SCAN DFPT Γ-point phonons, permittivity and Born charges with their ground state (18 atoms, 75 k-points, further k-points of its own for the field's response): 71 s on 16 vCPUs (AMD EPYC).", "pydefect, finite-size charge corrections, 19 runs: 2 to 3 s each on 4 vCPUs, summing to 46 s.", "Its runs, timed or not, include those on the perfect crystal, and the semilocal search for the defect's structures."]}}